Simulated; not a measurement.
{"formula": "BiMnVO5", "space_group": "P-1", "property": "dielectric response", "method": {"name": "r²SCAN+U (U = 1.7 eV on Mn and 1 eV on V) finite displacements for the vibrations and the Born charges, by forces and Berry phases, and HSE06 perturbation theory for the electronic permittivity, at 0 K, in its magnetic order", "program": "dft", "known_error": "In our tests of this method on magnetic insulators in which HSE06 gave a value, most of them with a U, the electronic permittivity was typically 5% from the measured one (12 crystals, whose mean errors reached 10%), and the static one typically 7% (15, many measured at room temperature, whose mean errors reached 21%)."}, "notes": ["Perturbation theory here doesn't take r²SCAN with spin, so the electronic permittivity is HSE06's, on the same structure.", "The indices and the reflectance, at normal incidence, hold well below the gap and above the vibrations, and the polarisability is by Clausius and Mossotti's relation. A single permittivity is a mean over directions, and the single index and the reflectance follow from the mean electronic permittivity. The principal indices are listed lowest first, and the birefringence is their spread.", "Tensors have x along a and y in the plane of a and b, and a Born tensor is that of the atom at its site's listed position, with a row for each direction of the field. An element's sites are numbered in the structure's order.", "The listed frequencies are harmonic, at Γ and transverse, with each degenerate set given once. Stability away from Γ wasn't calculated.", "The values leave out spin–orbit coupling.", "The remaining notes are on the crystal's structure and ground state.", "In our tests on oxides, the gap in r²SCAN with a U missed measured ones by 0.5 eV on average, and was about as often too wide as too narrow.", "r²SCAN+U can choose the wrong magnetic order, or give one to a crystal that really has none."], "structure": {"cell": {"a": 5.371, "b": 6.926, "c": 7.005, "alpha": 109.93, "beta": 107.81, "gamma": 96.54}, "sites": [["Bi", "2i", 0.0987, 0.2582, 0.0351], ["Mn", "2i", 0.3275, 0.868, 0.7252], ["V", "2i", 0.341, 0.3195, 0.6152], ["O", "2i", 0.0916, 0.2828, 0.3714], ["O", "2i", 0.2229, 0.1602, 0.7293], ["O", "2i", 0.2636, 0.9994, 0.0506], ["O", "2i", 0.3818, 0.7438, 0.4253], ["O", "2i", 0.4311, 0.5851, 0.7892]], "relaxed_in": "r²SCAN+U (U = 1.7 eV on Mn and 1 eV on V)", "starting_structure": "a calculated one from the Materials Project"}, "values": {"static_permittivity": 16.2, "electronic_permittivity": 4.52, "ionic_permittivity": 11.7, "refractive_index": 2.13, "principal_refractive_indices": [2.036, 2.138, 2.202], "birefringence": 0.166, "reflectance_below_the_gap": 0.13, "electronic_polarisability_Å3_per_formula_unit": 14.6, "static_permittivity_tensor": [[14.7, 6.3, -1.9], [6.3, 15.7, -0.9], [-1.9, -0.9, 18.1]], "electronic_permittivity_tensor": [[4.33, 0.31, -0.05], [0.31, 4.66, -0.02], [-0.05, -0.02, 4.57]], "born_charges_e": [{"site": "Bi", "mean": 4.33, "tensor": [[3.94, 0.95, -0.21], [1.56, 4.16, -0.31], [-0.51, 0.22, 4.9]]}, {"site": "Mn", "mean": 2.61, "tensor": [[2.9, -0.02, -0.24], [-0.38, 2.53, 0.19], [0.18, 0.26, 2.41]]}, {"site": "V", "mean": 3.86, "tensor": [[3.23, 0.65, 0.4], [0.29, 4.22, 0.2], [0.12, -0.68, 4.11]]}, {"site": "O1", "mean": -2.29, "tensor": [[-1.71, -0.12, -0.75], [-0.05, -1.04, 0.59], [-0.76, 0.99, -4.11]]}, {"site": "O2", "mean": -2.36, "tensor": [[-1.75, -0.96, 1.1], [-1.1, -2.94, 1.25], [1.52, 1.29, -2.4]]}, {"site": "O3", "mean": -2.42, "tensor": [[-2.34, -0.51, -0.17], [-0.24, -3.09, -0.28], [-0.39, -0.72, -1.83]]}, {"site": "O4", "mean": -1.54, "tensor": [[-2.66, 0.47, 0.41], [0.34, -0.87, -0.08], [0.37, -0.01, -1.09]]}, {"site": "O5", "mean": -2.19, "tensor": [[-1.6, -0.46, -0.55], [-0.42, -2.97, -1.57], [-0.53, -1.36, -2.0]]}], "infrared_active_frequencies_cm-1": [102, 113, 134, 162, 191, 204, 218, 237, 251, 284, 317, 355, 372, 381, 392, 431, 504, 743, 785, 799, 867], "permittivity_that_each_adds": [1.3, 1.76, 1.06, 0.27, 2.12, 0.81, 0.72, 0.52, 0.36, 0.23, 0.21, 0.01, 0.15, 0.17, 0.19, 0.29, 0.55, 0.48, 0.24, 0.12, 0.09], "other_optical_frequencies_cm-1": [61, 86, 113, 119, 133, 147, 174, 184, 204, 226, 234, 255, 307, 337, 357, 379, 387, 415, 461, 561, 727, 748, 809, 862], "highest_polar_longitudinal_frequency_cm-1": 913}, "ground_state": {"method": "r²SCAN+U", "program": "dft", "energy_above_hull_meV_per_atom": 0, "magnetic_order": "antiferromagnetic"}, "notes_on_the_results": {"notes": ["Of the 11.7 that the ions add to the mean permittivity, 2.12 comes from the vibration at 191 cm⁻¹ (kinetic energy 43% O, 33% Mn and 19% V), 1.76 from that at 113 cm⁻¹ (39% Bi, 28% Mn and 23% O) and 1.30 from that at 102 cm⁻¹ (42% Bi, 31% O, 15% V and 13% Mn). The polar vibrations' mean frequency, weighted by what each adds and taken over inverse squares, is 161 cm⁻¹.", "The lowest optical vibration's kinetic energy is 82% Bi and 10% Mn, and the highest one's 81% O and 19% V.", "The structure's symmetry forbids piezoelectricity.", "For comparison, the crystal was relaxed again and calculated wholly in PBEsol, with a U of 3.9 eV on Mn and 2.4 eV on V. Its volume there is 0.2% smaller. That gives a mean electronic permittivity of 5.16 and a static one of 16.3, with the lowest vibration at 60 cm⁻¹. That relaxation, and any run in PBEsol with phonons or Berry phases, count in this record's times, but not in its values."]}, "run_times": {"this_property": ["r²SCAN+U finite-difference Γ-point phonons with their ground state (32 atoms, 36 k-points, spin-polarised): 5.8 min on one H100 GPU.", "r²SCAN+U single point with Berry-phase polarisation, 18 runs (32 atoms, 4×4×4 k-mesh, spin-polarised): 24 to 28 s each on one H100 GPU, summing to 8.1 min.", "r²SCAN+U single point with Berry-phase polarisation, 31 runs (32 atoms, 4×4×4 k-mesh, spin-polarised): 2.6 to 6.2 min each on 16 vCPUs, summing to 2.0 h.", "HSE06 single point (32 atoms, 18 k-points, spin-polarised): 65 s on 16 vCPUs (AMD EPYC).", "HSE06 DFPT permittivity and Born charges with their ground state (32 atoms, 18 k-points, spin-polarised): 29 min on 32 vCPUs (Intel Xeon).", "PBEsol+U single point, 2 runs (32 atoms, spin-polarised): 42 s (3×3×3 k-mesh) and 91 s (96 k-points) on 4 vCPUs (Intel Xeon).", "PBEsol+U relaxation (32 atoms, 3×3×3 k-mesh, spin-polarised, 6 steps): 44 s on 4 vCPUs (AMD EPYC 9R45).", "PBEsol+U single point with band energies (32 atoms, 96 k-points, bands at 104 k-points, spin-polarised): 54 s on 16 vCPUs (AMD EPYC).", "PBEsol+U single point with band energies (32 atoms, 96 k-points, bands at 22 k-points, spin-polarised): 2.2 min on 4 vCPUs (Intel Xeon 6975P-C).", "PBEsol+U DFPT Γ-point phonons, permittivity and Born charges with their ground state (32 atoms, 36 k-points, 4×4×4 k-mesh for the field's response in a reduced basis, spin-polarised): 1.8 h on 16 vCPUs (AMD EPYC).", "Together these used 78 vCPU-hours and 14 min of an H100."]}}